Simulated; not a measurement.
{"formula": "NaBaFeAmO6", "space_group": "F-43m", "property": "refractive index and optical absorption", "method": {"name": "r²SCAN+U by independent particles, moved to HSE06's gap, without excitons, local fields, phonons or spin–orbit coupling", "program": "dft", "known_error": "We have no test on magnets, and in our tests on 54 other crystals with direct gaps over 1.2 eV, it missed the refractive index measured below the gap by 3% on average."}, "notes": ["Spin–orbit coupling, which is left out, splits a partly filled f shell, and may change the gap and this spectrum markedly.", "HSE06 can hold up moments and open a false gap in a compound that is really a metal, as many with one d electron or a mixed valence are.", "The onsets share the error of HSE06's gap. We have no test on such magnets, and in our tests on four magnetic dioxides of actinides HSE06 missed the measured gap by 0.3 eV on average.", "The remaining notes are on the crystal's structure and ground state.", "Nearly all the compounds of Am from which the hull is built are copies of like elements' compounds, so a missing competing phase is likelier than usual.", "A partly filled 5f shell has several states in r²SCAN, and a calculation can end in one that is up to 0.1 eV per atom above the lowest, with another gap and another ranking of the magnetic orders. In our tests against measurement, r²SCAN bound trivalent americium too weakly, by about 0.8 eV for each Am atom, and tetravalent by 0.4. So it can make americium divalent where it really isn't.", "The ground state's moments on americium are the spins alone, without the orbital moments that spin–orbit coupling brings. In trivalent americium, the usual kind, the orbital moment cancels the spin, so americium may really have no moment.", "r²SCAN puts the filled 5f levels of americium too high and the empty ones too low, so the real gap may be much wider than r²SCAN's, as it was by 1.5 to 2 eV in our tests of three dioxides.", "r²SCAN+U can choose the wrong magnetic order, or give one to a crystal that really has none."], "caution": "Some of these results are doubtful; see the notes after them.", "values": {"refractive_index_at_long_wavelengths": 2.58, "electronic_permittivity": 6.65, "refractive_index_at_589_nm": 2.57, "abbe_number": null, "onset_of_direct_absorption_at_1_per_μm_eV": 1.79, "onset_above_band_gap_eV": 0.18, "onset_of_direct_absorption_at_10_per_μm_eV": 1.82, "direct_absorption_at_589_nm_per_μm": 0.51, "efficiency_of_an_ideal_solar_cell_0.5_μm_thick_by_direct_absorption_percent": 23.1}, "structure": {"cell": {"a": 8.146}, "sites": [["Na", "4a", 0, 0, 0], ["Ba", "4b", 0.5, 0.5, 0.5], ["Fe", "4c", 0.25, 0.25, 0.25], ["Am", "4d", 0.75, 0.75, 0.75], ["O", "24g", 0.0049, 0.25, 0.25]], "relaxed_in": "r²SCAN+U (U = 2.5 eV on Fe)", "starting_structure": "a guess, made by putting other elements into another crystal's structure, with its cell estimated from like compounds, by learned potentials and a fit to DFT's volumes"}, "ground_state": {"method": "r²SCAN+U", "program": "dft", "energy_above_hull_meV_per_atom": 64, "magnetic_order": "ferromagnetic"}, "notes_on_the_results": {"notes": ["Every transition is moved up by 1.25 eV, which makes the least direct gap 1.79 eV, as in HSE06. The band gap in HSE06 is 1.61 eV, and without phonons nothing is absorbed between the two.", "The transition across r²SCAN+U's least direct gap, at W, is weak: its Kane energy 2|p|²/m is 0.04 eV, as a mean over polarisations. The first transition at that point whose mean Kane energy is 1 eV or more lies 1.33 eV higher. But absorption is strong just above that gap, so the transition across the least direct gap doesn't describe the edge.", "The polarisations' onsets lie close together: their spread, from where one reaches 1 per μm to where all do, is 0.01 eV.", "Up to 9 eV, the mean ε₂, smoothed by 0.1 eV, has peaks of 4.1 at 1.9 eV, 8.0 at 4.3 eV and 2.4 at 8.1 eV.", "Light of 589 nm lies above the direct gap, so the index there is the real part of a complex one, which we haven't tested and which can change fast with the wavelength. The mean index rises by 0.1976 from 656 to 486 nm, for an Abbe number of 8.1, which doesn't count, since the crystal absorbs at or near those wavelengths.", "Sunlight (AM1.5G) offers 25.1 mA/cm² above the band gap of 1.61 eV, of which a film 500 nm thick on a mirror, with no reflection at its front, absorbs 19.2 by direct transitions. With only the radiative loss of a perfect absorber with that gap, a film's efficiency would be 23.1%. That is as uncertain as the absorption near the edge.", "The shift exceeds the gap that it corrects, so the strength of the absorption near the edge is uncertain. Where that absorption is strong, the index is uncertain too, even at long wavelengths. In a magnet one shift for all transitions is crude, and those within an ion's own shell, which colour many such crystals, are missing. Its magnetic order, with its orbitals, has less symmetry than the given structure, and so adds to any difference between polarisations. Domains, or warmth, would average that part out. With Am, spin–orbit coupling could lower the edge by anything from almost nothing to about 1.2 eV, and no value from this spectrum is corrected for that. If p, d or f levels of Am form a band edge, spin–orbit coupling mixes them, which can brighten a weak or forbidden transition, though not one that parity forbids. r²SCAN+U misplaces the f levels of Am, so the transitions from or to them are unreliable.", "The order of its spins splits polarisations that the given structure makes alike, so the spread of the onsets is unsure, and the birefringence may owe something to that order.", "The remaining notes are on the crystal's structure and ground state.", "A distortion to a lower symmetry strains the crystal by up to 0.4% and shifts atoms by up to 0.07 Å, which is averaged out in the structure that is given."]}, "run_times": {"this_property": ["HSE06 single point with band energies, 2 runs (10 atoms, 75 k-points, bands at 6 k-points, spin-polarised): 83 s to 2.9 min each on 16 vCPUs.", "PBEsol+U single point, 2 runs (10 atoms, 16 k-points, spin-polarised): 9 to 15 s each on 4 vCPUs (Intel Xeon).", "PBEsol+U search for the lowest filling of the orbitals (10 atoms, 16 k-points, spin-polarised, light settings): 2.6 min on 4 vCPUs (Intel Xeon).", "r²SCAN+U single point with independent-particle optics, 2 runs (10 atoms, 7×7×7 k-mesh, spin-polarised): 3.1 min (1 k-point for the optics, 36 empty bands) and 19 min (52 empty bands, k·p interpolation between the k-points) on 4 vCPUs (Intel Xeon).", "Together these used 2.8 vCPU-hours."]}}